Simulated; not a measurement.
{"formula": "NbP", "space_group": "P-6m2", "property": "plasma frequency and Fermi velocity", "method": {"name": "r²SCAN", "program": "The DFT code and BoltzTraP2 26.3.1", "known_error": "In our tests on 28 metals, its plasma frequencies missed the measured ones by 13% in the median and were mostly too high, most of all in the magnets Fe and FeSn, at 1.7 and 2.6 times the measured."}, "notes": ["BoltzTraP2 interpolated the bands from 2940 irreducible k-points. The sums over the Fermi surface are at 300 K, without spin–orbit coupling. The plasma frequency is Drude's, unscreened. All electrons are taken to have one mean free path λ, which isn't calculated. Correlations that make electrons heavier are left out."], "caution": "The crystal's structure or ground state is in some doubt; see the notes after the results.", "values": {"plasma_frequency_eV": 2.2, "rms_fermi_velocity_1e5_m_per_s": 4.03, "resistivity_times_mean_free_path_1e-16_ohm_m2": 44.7, "lowest_plasma_frequency_eV": 1.96, "highest_plasma_frequency_eV": 2.62, "resistivity_times_mean_free_path_along_best_axis_1e-16_ohm_m2": 33.0, "resistivity_times_mean_free_path_along_worst_axis_1e-16_ohm_m2": 54.2}, "structure": {"cell": {"a": 3.334, "c": 3.327}, "sites": [["Nb", "1a", 0, 0, 0], ["P", "1d", "1/3", "2/3", 0.5]], "relaxed_in": "r²SCAN", "starting_structure": "a calculated one from the Open Quantum Materials Database"}, "ground_state": {"method": "r²SCAN", "program": "dft", "energy_above_hull_meV_per_atom": 11, "magnetic_order": "none"}, "notes_on_the_results": {"notes": ["The plasma frequency is 1.96 eV in the ab plane and 2.62 along c, with a root mean square of 2.20.", "The resistivity times λ is 54.2 × 10⁻¹⁶ Ω m² in the ab plane and 33.0 along c, with a harmonic mean of 44.7.", "The remaining notes are on the crystal's structure and ground state.", "The crystal lies 11 meV per atom above another structure of this formula, one from the Materials Project in space group I4_1md."]}, "run_times": {"this_property": ["r²SCAN single point with band energies, 7 runs (2 atoms, 12×12×12 k-mesh): from 5 s (bands at 320 k-points) to 13 s (bands at 2,940 k-points) on 4 vCPUs, summing to 58 s.", "BoltzTraP2, band interpolation and Boltzmann transport, 4 runs (2 atoms, 2 bands): from 5 s (192 irreducible k-points) to 66 s (2,940 irreducible k-points) on 4 vCPUs (Intel Xeon), summing to 86 s.", "Together these used 9.6 vCPU-minutes."]}}